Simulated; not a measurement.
{"formula": "Li8TaNb7O24", "space_group": "R3", "property": "quasiparticle band gap", "method": {"name": "G₀W₀ from r²SCAN, without phonons or spin–orbit coupling, but for the values that name the coupling", "program": "dft", "known_error": "In our tests on 47 oxides of early transition metals, G₀W₀ from r²SCAN was nearly always too wide: by 0.3 eV on average against ten band gaps, and by 1.2 against 37 edges of absorption. With Ti, V or Cr that is probably partly because our basis is incomplete."}, "notes": ["Whether the gap is direct is left open, since the calculated cell is nearly 4 copies of a smaller one, whose bands it folds together.", "For the gap with spin–orbit coupling, each band edge is moved as the coupling moves it in r²SCAN.", "Excitons absorb light below this gap: by some tens of meV in a covalent semiconductor, by up to several tenths of an eV in an oxide, and by 1 to 4 eV where molecular ions or separate groups, such as NO₂⁻ or VO₄³⁻, hold them.", "The DFT code gives the quasiparticle levels, and our own scripts extrapolate them in plane waves and k-points and interpolate them onto a denser mesh of k-points."], "values": {"band_gap_eV": 5.4, "gap_type": null, "least_direct_gap_eV": null, "numerical_error_eV": 0.07, "quasiparticle_weight_at_valence_top": 0.75, "quasiparticle_weight_at_conduction_bottom": 0.79, "gap_between_the_same_states_in_r²SCAN_eV": 4.01, "gap_between_the_same_states_with_bare_exchange_eV": 14.6, "band_gap_with_spin_orbit_eV": 5.35}, "structure": {"cell": {"a": 10.274, "c": 13.874}, "sites": [["Li", "3a", 0, 0, 0], ["Li", "3a", 0, 0, 0.4978], ["Li", "9b", 0.0001, 0.4999, 0.4984], ["Li", "9b", 0.1666, 0.8326, 0.3323], ["Ta", "3a", 0, 0, 0.7836], ["Nb", "3a", 0, 0, 0.2802], ["Nb", "9b", 0.0021, 0.5017, 0.281], ["Nb", "9b", 0.1666, 0.8334, 0.1135], ["O", "9b", 0.0222, 0.1717, 0.2171], ["O", "9b", 0.022, 0.3508, 0.7168], ["O", "9b", 0.0225, 0.6721, 0.2174], ["O", "9b", 0.0237, 0.8515, 0.7173], ["O", "9b", 0.1494, 0.4777, 0.217], ["O", "9b", 0.1497, 0.6719, 0.7173], ["O", "9b", 0.1616, 0.0185, 0.8834], ["O", "9b", 0.1615, 0.1445, 0.3839]], "relaxed_in": "r²SCAN", "starting_structure": "an ordered model of a disordered alloy, made by putting other elements into a structure from the Materials Project or the Crystallography Open Database and relaxing it with the learned potential PET-OMat"}, "ground_state": {"method": "r²SCAN", "program": "dft", "energy_above_hull_meV_per_atom": 0, "band_gap_eV": 4.01, "band_gap_with_spin_orbit_eV": 3.96, "magnetic_order": "none"}, "notes_on_the_results": {"notes": ["On 16 k-points, with the screening and the empty bands cut off at 100 eV, G₀W₀'s gap is an unconverged 5.23 eV. Extrapolating the mesh, from 8 and 16 points, changes that by −0.03 eV. Extrapolating the basis, by runs with harder PAW files and cutoffs of up to 260 eV on a coarser mesh, and by a remainder that is fitted to higher cutoffs in small cells, changes it by +0.19 eV. An edge lies between the mesh's points, where the correction is interpolated. The numerical error is about ±0.07 eV, mostly from the basis."]}, "run_times": {"this_property": ["G₀W₀@r²SCAN quasiparticle energies with their ground state, 3 runs (40 atoms): from 27 s (2×2×2 k-mesh, 1,096 bands, 100 eV screening cutoff) to 2.5 min (16 k-points, 1,096 bands, 100 eV screening cutoff) on 16 vCPUs (AMD EPYC), summing to 4.3 min.", "G₀W₀@r²SCAN quasiparticle energies with their ground state, 3 runs (40 atoms, 1 k-point): from 18 s (1,096 bands, 100 eV screening cutoff) to 2.1 min (2,178 bands, 165 eV screening cutoff) on 4 vCPUs, summing to 3.0 min.", "r²SCAN single point with band energies, 2 runs (40 atoms, 3×3×3 k-mesh): 27 s (bands at 2 k-points) and 28 s (bands at 3 k-points) on 4 vCPUs.", "r²SCAN+SOC single point with band energies (40 atoms, 3×3×3 k-mesh, with a search for the band edges over many further k-points): 39 s on 16 vCPUs (AMD EPYC).", "Together these used 95 vCPU-minutes."]}}